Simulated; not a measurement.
{"formula": "FeGa2S4", "space_group": "I-42m", "property": "electric field gradients and quadrupole couplings", "method": {"name": "r²SCAN", "program": "dft", "known_error": "In our tests on 74 crystals, none a known magnet or with a U, 83 quadrupole couplings lay typically 10% from the measured ones, but small ones can be far off, and in four salts with nearly degenerate d orbitals Fe's Mössbauer splittings were mostly 1.6 to 3 times too large."}, "notes": ["The gradients are for atoms at rest. Vzz is the tensor's principal value of largest size. A coupling is the size of eQVzz/h, for the isotope's tabulated quadrupole moment Q (Stone, IAEA, INDC(NDS)-0833, 2021).", "The gradients are those of the magnetic state, whose order, uneven filling of the orbitals or slight distortion can give a site a gradient or an asymmetry that the structure's symmetry forbids. Where it makes a site's atoms differ, the largest is given. An NQR line leaves out the hyperfine field of that order, which would split it.", "The remaining notes are on the crystal's structure and ground state.", "r²SCAN can choose the wrong magnetic order, or give one to a crystal that really has none."], "caution": "The crystal's structure or ground state is in some doubt; see the notes after the results.", "values": {"sites": {"Fe": {"Vzz_1e21_V_per_m2": 13.3, "asymmetry": 0.01}, "Ga": {"Vzz_1e21_V_per_m2": 0.184, "asymmetry": 0.07, "Vzz_axis": "along c", "isotope": "69Ga", "quadrupole_coupling_size_MHz": 0.762, "highest_NQR_line_MHz": 0.381}, "S": {"Vzz_1e21_V_per_m2": -9.93, "asymmetry": 0.61, "isotope": "33S", "quadrupole_coupling_size_MHz": 16.7, "highest_NQR_line_MHz": 8.84}}}, "structure": {"cell": {"a": 5.178, "c": 10.967}, "sites": [["Fe", "2a", 0, 0, 0], ["Ga", "4d", 0, 0.5, 0.25], ["S", "8i", 0.2437, 0.2437, 0.3759]], "relaxed_in": "r²SCAN", "starting_structure": "a calculated one from the Alexandria database"}, "ground_state": {"method": "r²SCAN", "program": "dft", "energy_above_hull_meV_per_atom": 0, "magnetic_order": "antiferromagnetic"}, "notes_on_the_results": {"notes": ["Among the atoms of Ga, Vzz lies along 2 different directions.", "By Löwdin's projections, Ga's p orbital along the axis of Vzz holds 0.56 electrons, and the two across it 0.56 each on average. These counts move charge from anions to cations, so they compare only between sites with like neighbours, and to about 0.03 electron. In our tests an imbalance of under 0.2 electron followed the gradient poorly.", "The remaining notes are on the crystal's structure and ground state.", "Without a U, the gap in r²SCAN of a compound with moments on an open d shell can be several times too narrow."]}, "run_times": {"this_property": ["r²SCAN single point with electric field gradients (14 atoms, 128 k-points, spin-polarised): 23 s on 16 vCPUs (AMD EPYC).", "r²SCAN single point (14 atoms, 128 k-points, spin-polarised): 22 s on 16 vCPUs (AMD EPYC).", "Together these used 12 vCPU-minutes."]}}